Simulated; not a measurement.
{"formula": "Mg7Mn5O12", "space_group": "P3m1", "property": "band gap and magnetic moments under pressure", "method": {"name": "r²SCAN+U (U = 1.7 eV on Mn), from cells of slightly less and more volume with the shape and atoms relaxed, at 0 K", "program": "dft", "known_error": "In our tests of r²SCAN on nine mostly stiff crystals without moments, the gap's dE/d ln V was on average 1.0 eV from the measured one and its dE/dP 7 meV per GPa, though a soft crystal's error per GPa can be many times that, and those tests say nothing of a magnet's slopes."}, "notes": ["The remaining notes are on the crystal's structure and ground state.", "In our tests on oxides of divalent Mn or Ni, the gap in r²SCAN with a U was mostly too narrow, by up to 1.8 eV.", "r²SCAN+U can choose the wrong magnetic order, or give one to a crystal that really has none."], "caution": "The crystal's structure or ground state is in some doubt; see the notes after the results.", "structure": {"cell": {"a": 3.035, "c": 30.089}, "sites": [["Mg", "1a", 0, 0, 0], ["Mg", "1a", 0, 0, 0.2404], ["Mg", "1a", 0, 0, 0.4885], ["Mg", "1a", 0, 0, 0.7443], ["Mg", "1b", "1/3", "2/3", 0.0802], ["Mg", "1b", "1/3", "2/3", 0.3206], ["Mg", "1c", "2/3", "1/3", 0.1603], ["Mn", "1b", "1/3", "2/3", 0.5724], ["Mn", "1b", "1/3", "2/3", 0.8282], ["Mn", "1c", "2/3", "1/3", 0.4045], ["Mn", "1c", "2/3", "1/3", 0.6603], ["Mn", "1c", "2/3", "1/3", 0.9161], ["O", "1a", 0, 0, 0.1202], ["O", "1a", 0, 0, 0.3598], ["O", "1a", 0, 0, 0.6164], ["O", "1a", 0, 0, 0.8721], ["O", "1b", "1/3", "2/3", 0.2003], ["O", "1b", "1/3", "2/3", 0.4492], ["O", "1b", "1/3", "2/3", 0.705], ["O", "1b", "1/3", "2/3", 0.9608], ["O", "1c", "2/3", "1/3", 0.0401], ["O", "1c", "2/3", "1/3", 0.2805], ["O", "1c", "2/3", "1/3", 0.5278], ["O", "1c", "2/3", "1/3", 0.7835]], "relaxed_in": "r²SCAN+U (U = 1.7 eV on Mn)", "starting_structure": "a calculated one from the Materials Project"}, "values": {"gap_slope_with_pressure_meV_per_GPa": 24.4, "gap_slope_with_log_volume_eV": -3.98, "least_direct_gap_slope_with_log_volume_eV": -3.98, "log_moment_slope_with_log_volume": 0.1, "hydrostatic_bulk_modulus_GPa": 163}, "ground_state": {"method": "r²SCAN+U", "program": "dft", "energy_above_hull_meV_per_atom": 16, "band_gap_eV": 2.81, "magnetic_order": "antiferromagnetic"}, "notes_on_the_results": {"notes": ["With 2% less and more volume (steps of 0.02 in ln V), and the shape and atoms relaxed, in the same magnetic order, the pressure changes by +3.39 and −3.12 GPa, which is a bulk modulus of 163 GPa. Each 1% of volume changes a by 0.35% and c by 0.30%.", "The r²SCAN+U gap changes by +80 meV when squeezed and by −79 meV when stretched, so dE/d ln V is −3.98 eV and dE/dP is 24.4 meV per GPa.", "The gap stays direct, so the least direct gap has nearly the same slope.", "The integral of the spin density's size, which is 0.99 μB per atom, changes by −0.21% when squeezed and by +0.21% when stretched, so d ln m/d ln V is 0.10.", "The remaining notes are on the crystal's structure and ground state.", "In its magnetic order, a distortion strains the crystal by up to 0.4% and shifts atoms by up to 0.03 Å, which is averaged out in the structure that is given."]}, "run_times": {"this_property": ["r²SCAN+U relaxation in a fixed cell, 7 runs (48 atoms, 72 k-points, spin-polarised): from 42 s (1 step) to 1.7 min (5 steps) on 16 vCPUs (AMD EPYC), summing to 8.4 min.", "r²SCAN+U single point with band energies, 3 runs (48 atoms, 72 k-points, bands at 36 k-points, spin-polarised): 61 to 80 s each on 16 vCPUs (AMD EPYC), summing to 3.5 min.", "Together these used 3.2 vCPU-hours."]}}